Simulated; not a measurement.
{"material": "LaIr₂ on ZnO(0001)", "family": "contacts to zinc oxide and gallium oxide", "design": {"semiconductor": "ZnO", "face": "(0001)", "contact": "LaIr2"}, "name": "LaIr₂ on ZnO(0001)", "semiconductor": "ZnO", "semiconductor_face": "(0001)", "contact": "LaIr2", "contact_structure": "relaxed from COD 2310884", "contact_space_group": "Fd-3m", "spin": "none, so any magnetic order is left out", "terminating_element": null, "segregated_element": null, "method": "Periodic cells of alternating semiconductor and contact, each with two interfaces and its own orientation of the contact, which takes the strain. The learned potential PET-MAD chose each cell's endings and arrangement. Our DFT code then relaxed all but the semiconductor's middle in r²SCAN (PAW, 480 eV). A barrier joins r²SCAN's Fermi level to the bulk's HSE06 band edges through the electrostatic potential in that middle, with spin–orbit coupling in the valence edge. It is the named face's, and the interface energy is the mean of that face's and the opposite one's. The interface energy is against the bulk semiconductor and the strained contact, whose strain energy is the learned potential's, at the chemical potentials given, which are in the middle of any range that is left free, and against the pure element for any added atoms. That with no reservoir has each cell at the potentials that favour it least, of those that the two crystals allow. A relaxation has settled once its forces are under 0.12 eV/Å and the next step promises under 0.03 eV, or once they are under 0.35 eV/Å and two steps have gained under 0.03 eV.", "check_against_measurements": {"summary": "This method failed its comparison with measurements on such contacts. Against published electron barriers of 28 contacts on ZnO and β-Ga₂O₃, it was 0.57 eV off (root mean square), and 0.28 eV too low on average. The difference between two contacts was 0.75 eV off, which is worse than the 0.25 eV of predicting none, as it makes barriers vary with the metal far more than measured ones do. Compounds and interface energies are unchecked. That comparison came before the search was made to favour stoichiometric faces, and a rerun of most of its cases was still worse than predicting none. The calculated gaps of ZnO and β-Ga₂O₃ are only 2.50 and 4.19 eV, against a measured 3.35 (as quoted in Allen's thesis, University of Canterbury, 2008) and 4.88 (as quoted by Mock et al., Physical Review B 96, 245205, 2017), so hole barriers are probably too low. So these values are this method's, and aren't known to be a real contact's.", "properties": {}}, "notes": ["on this polar face the barrier is rough, as the potential's slope in the semiconductor's middle is followed in a straight line to the face", "every interface is clean and at 0 K; the search lets the outer 3 to 4 Å of each crystal mix, which for a reactive metal can take up most or all of the contact, as that may be only 11 Å thick", "the search is short and can miss the lowest arrangement, and the barriers have no image lowering or band bending", "the k-mesh is shifted to leave out the zone's centre, so states at a band's very edge aren't sampled; a negative barrier means that the Fermi level lies in the band, and its size is rough", "VASP supplied the band edges' small steps from the k-mesh to the true extrema, and the spin–orbit shift", "in choosing the cells, any more or less O than a stoichiometric face has was priced at whichever end of the semiconductor's range of chemical potentials favours it least", "the search could add or remove outer atoms, so the element that meets the contact needn't be the one that usually ends this face"], "caution": "Some of these results are doubtful; see the notes after them.", "electron_barrier_eV": -0.08, "hole_barrier_eV": 2.58, "hse06_band_gap_eV": 2.5, "interface_energy_J_per_m2": -2.16, "interface_energy_with_no_reservoir_J_per_m2": 0.84, "values_are": "means over the cells", "cells_without_a_result": 0, "barrier_standard_error_eV": 0.27, "barrier_standard_error_is": "from the 0.27 eV by which such a contact's cells usually scatter", "chemical_potentials_against_the_elements_eV": {"Zn": -1.64, "O": -1.64, "La": -1.18, "Ir": -0.59}, "cells": [{"contact_face": "(111)", "contact_strains_percent": [3.0, 3.0], "area_angstrom2": 27.3, "formula": "Ir13La11O27Zn24", "electron_barrier_eV": -0.08, "hole_barrier_eV": 2.58, "interface_energy_J_per_m2": -2.16, "rough_electron_barrier_at_the_opposite_face_eV": -0.47, "depth_of_the_deepest_atom_whose_bonding_differs_from_the_bulks_angstrom": 5.8, "k_mesh": [6, 6, 1], "largest_force_eV_per_angstrom": 0.158, "relaxation_settled": true, "thickest_mixed_layer_angstrom": 2.8, "contact_atoms": 24, "contact_atoms_over_3.6_angstrom_from_the_semiconductors": 15, "structure_from_the_learned_potential": {"lattice_angstrom": [[0.0, 5.61, 0.0], [-4.858, -2.805, 0.0], [0.507, -0.207, 42.239]], "species": ["Ir", "Ir", "Ir", "La", "Ir", "La", "O", "La", "O", "O", "O", "Zn", "Zn", "Zn", "O", "O", "O", "Zn", "Zn", "Zn", "O", "O", "O", "Zn", "Zn", "Zn", "O", "O", "O", "Zn", "Zn", "Zn", "O", "O", "O", "Zn", "Zn", "Zn", "O", "O", "O", "Zn", "Zn", "Zn", "O", "O", "O", "Zn", "Zn", "Zn", "Zn", "Zn", "Zn", "O", "O", "La", "O", "La", "O", "O", "La", "Ir", "La", "Ir", "Ir", "Ir", "La", "Ir", "La", "Ir", "Ir", "Ir", "La", "Ir", "La"], "cartesian_positions_angstrom": [[-2.547, -0.414, -17.579], [-2.568, 2.424, -17.562], [-0.188, 0.97, -17.476], [-0.152, 3.809, -15.941], [-3.504, -1.737, -15.378], [-1.707, 0.948, -14.947], [-1.654, 4.281, -14.135], [-3.216, -1.835, -12.494], [-3.231, -0.074, -10.88], [-4.786, -2.756, -10.858], [-1.693, 2.838, -10.86], [-1.502, 4.735, -10.112], [-3.247, 1.757, -10.107], [-0.103, 1.928, -10.106], [-3.238, 1.852, -8.172], [-1.604, 4.683, -8.176], [-0.011, 1.881, -8.173], [-1.632, 2.812, -7.501], [-3.236, -0.016, -7.499], [-4.845, -2.797, -7.501], [-3.238, -0.001, -5.548], [0.002, 0.004, -5.55], [-1.622, 2.808, -5.55], [-0.002, 1.872, -4.89], [-1.618, 4.676, -4.89], [-3.24, 1.869, -4.89], [0.0, 1.87, -2.929], [-1.619, 4.675, -2.929], [-3.239, 1.87, -2.929], [-3.239, 0.0, -2.296], [0.0, 0.0, -2.296], [-1.619, 2.805, -2.296], [-3.239, 0.0, -0.316], [0.0, 0.0, -0.316], [-1.619, 2.805, -0.316], [0.0, 1.87, 0.316], [-1.619, 4.675, 0.316], [-3.239, 1.87, 0.316], [0.0, 1.87, 2.296], [-1.619, 4.675, 2.296], [-3.239, 1.87, 2.296], [-3.239, 0.0, 2.929], [0.0, 0.0, 2.929], [-1.619, 2.805, 2.929], [-3.276, 0.02, 4.969], [-0.025, -0.017, 4.931], [-1.576, 2.806, 4.867], [-0.075, 1.813, 5.619], [-1.537, 4.584, 5.698], [-3.208, 1.978, 5.608], [-3.127, 0.035, 7.175], [-2.864, 3.214, 7.793], [-4.645, 0.766, 8.868], [-4.359, 2.736, 9.123], [-1.589, 3.118, 9.434], [-1.535, 0.747, 9.678], [-3.604, 0.231, 10.757], [-3.247, 3.543, 11.11], [-0.599, -0.154, 11.751], [-1.778, 2.383, 12.5], [-4.632, 0.796, 12.885], [-2.867, 3.571, 14.004], [-1.279, 0.706, 14.132], [-3.774, -0.584, 15.862], [-3.734, 2.094, 15.973], [-1.228, 3.524, 16.042], [-1.319, 0.799, 17.578], [-4.544, 0.828, 18.197], [-2.933, 3.61, 18.661], [-2.885, 0.773, 20.316], [-0.47, 2.181, 20.331], [-0.49, 5.009, 20.33], [-2.914, 3.584, 21.986], [-1.299, 0.797, 22.517], [-4.527, 0.782, 22.979]]}, "structure_relaxed_in_r2scan": {"lattice_angstrom": [[0.0, 5.61, 0.0], [-4.858, -2.805, 0.0], [0.504, -0.189, 42.331]], "species": ["Ir", "Ir", "Ir", "La", "Ir", "La", "O", "La", "O", "O", "O", "Zn", "Zn", "Zn", "O", "O", "O", "Zn", "Zn", "Zn", "O", "O", "O", "Zn", "Zn", "Zn", "O", "O", "O", "Zn", "Zn", "Zn", "O", "O", "O", "Zn", "Zn", "Zn", "O", "O", "O", "Zn", "Zn", "Zn", "O", "O", "O", "Zn", "Zn", "Zn", "Zn", "Zn", "Zn", "O", "O", "La", "O", "La", "O", "O", "La", "Ir", "La", "Ir", "Ir", "Ir", "La", "Ir", "La", "Ir", "Ir", "Ir", "La", "Ir", "La"], "cartesian_positions_angstrom": [[-2.6, -0.468, -17.669], [-2.634, 2.374, -17.636], [-0.214, 0.931, -17.616], [-0.188, 3.76, -16.022], [-3.585, -1.764, -15.469], [-1.735, 0.928, -15.031], [-1.703, 4.269, -14.207], [-3.173, -1.804, -12.486], [-3.215, -0.055, -10.849], [-4.771, -2.741, -10.829], [-1.671, 2.854, -10.833], [-1.49, 4.748, -10.104], [-3.231, 1.783, -10.11], [-0.08, 1.939, -10.108], [-3.229, 1.864, -8.163], [-1.596, 4.692, -8.163], [-0.001, 1.889, -8.162], [-1.622, 2.821, -7.505], [-3.228, -0.003, -7.503], [-4.835, -2.787, -7.503], [-3.235, 0.002, -5.542], [0.006, 0.007, -5.543], [-1.618, 2.811, -5.544], [0.001, 1.876, -4.898], [-1.614, 4.681, -4.898], [-3.235, 1.873, -4.898], [0.0, 1.87, -2.929], [-1.619, 4.675, -2.929], [-3.239, 1.87, -2.929], [-3.239, 0.0, -2.296], [0.0, 0.0, -2.296], [-1.619, 2.805, -2.296], [-3.239, 0.0, -0.316], [0.0, 0.0, -0.316], [-1.619, 2.805, -0.316], [0.0, 1.87, 0.316], [-1.619, 4.675, 0.316], [-3.239, 1.87, 0.316], [0.0, 1.87, 2.296], [-1.619, 4.675, 2.296], [-3.239, 1.87, 2.296], [-3.239, 0.0, 2.929], [0.0, 0.0, 2.929], [-1.619, 2.805, 2.929], [-3.258, 0.031, 4.943], [0.03, -0.048, 4.922], [-1.556, 2.853, 4.869], [-0.016, 1.82, 5.334], [-1.496, 4.614, 5.794], [-3.148, 1.964, 5.668], [-3.131, 0.044, 7.223], [-2.866, 3.17, 7.84], [-4.661, 0.742, 8.928], [-4.384, 2.709, 9.182], [-1.612, 3.073, 9.469], [-1.547, 0.716, 9.766], [-3.646, 0.212, 10.851], [-3.255, 3.525, 11.16], [-0.627, -0.175, 11.855], [-1.769, 2.341, 12.556], [-4.641, 0.775, 12.955], [-2.9, 3.584, 14.026], [-1.303, 0.696, 14.211], [-3.813, -0.585, 15.946], [-3.768, 2.126, 16.046], [-1.347, 3.54, 16.144], [-1.364, 0.806, 17.634], [-4.601, 0.847, 18.219], [-2.982, 3.622, 18.725], [-2.917, 0.766, 20.344], [-0.507, 2.157, 20.353], [-0.528, 4.992, 20.37], [-2.924, 3.555, 21.997], [-1.299, 0.784, 22.551], [-4.532, 0.755, 22.997]]}}], "notes_on_the_results": {"notes": ["in cell 1 one or more of the contact's atoms have at least four O neighbours, as in their oxide, which the mixed layer's thickness can miss; the barrier is that of this reacted interface", "in cell 1 the two interfaces together hold much more O than the semiconductor's formula gives, as the search could add and remove atoms; a real contact with less O to draw on could have another barrier", "at electron barriers under 0.37 eV the Fermi level is inside r²SCAN's own conduction band, whose electrons may hold the barrier up", "in its cell the two crystals have mixed, so the interface isn't abrupt: the barrier there is that of the mixed layer found, and not of the contact's own crystal and face, and the interface energy includes the heat of that reaction, as far as this thin cell and short search let it go", "the search could add or remove atoms at the chemical potentials given, as if from a reservoir, and the interface energy includes what that gained; had the two crystals been their only source, with pure elements left over, the same cells would give 0.84 J/m², or less if those elements reacted in turn"]}, "run_times": ["structure search with the learned potential PET-MAD (75 atoms): 393 s on 16 vCPUs (AMD EPYC).", "r²SCAN relaxation in our DFT code (75 atoms): 204 s on 16 vCPUs (AMD EPYC).", "r²SCAN single point in our DFT code (75 atoms): 186 s on 16 vCPUs (AMD EPYC)."]}